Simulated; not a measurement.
{"formula": "Cs2MgCdBr6", "space_group": "R-3m", "property": "band gap", "method": {"name": "HSE06, without phonons or spin–orbit coupling, but for the values that name the coupling", "program": "dft", "known_error": "In our tests on 31 oxides and halides of Zn, Cd, Ga, In, Ge, Sn or Sb, HSE06's gap was nearly always narrower than the measured one, by 0.55 eV on average."}, "values": {"band_gap_eV": 3.66, "gap_type": "direct", "valence_top_at": "Γ", "conduction_bottom_at": "Γ", "least_direct_gap_eV": 3.66, "band_gap_with_spin_orbit_eV": 3.59}, "structure": {"cell": {"a": 7.65, "c": 38.411}, "sites": [["Cs", "6c", 0, 0, 0.1245], ["Cs", "6c", 0, 0, 0.2911], ["Mg", "3a", 0, 0, 0], ["Mg", "3b", 0, 0, 0.5], ["Cd", "6c", 0, 0, 0.4139], ["Br", "18h", 0.1634, 0.8366, 0.4588], ["Br", "18h", 0.163, 0.837, 0.0401]], "relaxed_in": "r²SCAN+rVV10", "starting_structure": "a calculated one from the Alexandria database"}, "ground_state": {"method": "r²SCAN+rVV10", "program": "dft", "energy_above_hull_meV_per_atom": 12, "band_gap_eV": 3.07, "magnetic_order": "none"}, "notes_on_the_results": {"notes": ["The gap with spin–orbit coupling is HSE06's, less the 0.07 eV that the coupling takes from the gap in r²SCAN on this structure."]}, "run_times": {"this_property": ["HSE06 single point with band energies (20 atoms, 16 k-points, bands at 2 k-points): 57 s on 16 vCPUs (Intel Xeon).", "r²SCAN single point, 2 runs (20 atoms): 17 s (25 k-points) and 36 s (64 k-points) on 4 vCPUs (Intel Xeon).", "r²SCAN single point with band energies (20 atoms, 25 k-points, bands at 26 k-points): 15 s on 16 vCPUs (Intel Xeon).", "r²SCAN single point with band energies (20 atoms, 25 k-points, bands at 3 k-points): 19 s on 4 vCPUs (Intel Xeon).", "r²SCAN+SOC single point with band energies (20 atoms, 25 k-points, with a search for the band edges over many further k-points): 35 s on 16 vCPUs (Intel Xeon).", "Together these used 33 vCPU-minutes.", "Of these, the runs added for a study of the band edges with spin–orbit coupling (methods run: r²SCAN, r²SCAN+SOC) used 18 vCPU-minutes.", "A calculation may also rest on runs that weren't added for it."]}}